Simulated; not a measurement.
{"formula": "Sc2Rh5B2As", "space_group": "P4/mbm", "property": "relaxed structure and formation energy", "method": {"name": "r²SCAN", "program": "dft", "known_error": "On alloys and other crystals with few anions or none in our tests, it missed measured formation enthalpies by 0.05 eV per atom and volumes by 1.5% on average. Its competing phases and elements may have used any of our builds. Put on one zero, their energies agreed within 0.13 meV per atom in nine of ten, but about one magnetic run in fifty ended in another state."}, "notes": ["A learned potential took the relaxation's first steps, and DFT finished it. No distortion of lower symmetry was looked for, except any that an order of spins or orbitals brings, so the crystal may be unstable against one.", "The hull is built from a list of measured and predicted phases of these elements, in the same method. Most of those were relaxed by a learned potential and then loosely by DFT, which in a few left the potential's cell as it was.", "In our tests the cohesive energies of 22 transition metals missed by 0.4 eV per atom on average, and a compound carries its elements' errors in proportion.", "The states at the Fermi level are averaged over about 0.1 eV.", "A label such as Rh1 counts that element's sites, in the structure's order.", "Our list of phases has no other structure of this formula, so none was compared."], "structure": {"cell": {"a": 9.124, "c": 3.184}, "sites": [["Sc", "4g", 0.174, 0.674, 0], ["Rh", "2c", 0, 0.5, 0.5], ["Rh", "8j", 0.0724, 0.2161, 0.5], ["B", "4g", 0.3764, 0.8764, 0], ["As", "2a", 0, 0, 0]], "relaxed_in": "r²SCAN", "before_relaxation": {"source": "a calculated one from the Alexandria database", "space_group": "P4/mbm", "cell": {"a": 9.225, "c": 3.187}, "sites": [["Sc", "4g", 0.1739, 0.6739, 0], ["Rh", "2c", 0, 0.5, 0.5], ["Rh", "8j", 0.0724, 0.2162, 0.5], ["B", "4g", 0.3772, 0.8772, 0], ["As", "2a", 0, 0, 0]]}}, "values": {"formation_energy_eV_per_atom": -0.882, "energy_above_hull_meV_per_atom": 0, "cohesive_energy_eV_per_atom": 5.93, "band_gap_eV": 0.0, "states_at_fermi_level_per_eV_per_atom": 0.24, "unenhanced_sommerfeld_coefficient_mJ_per_K2_per_mol_of_atoms": 0.58, "density_g_per_cm3": 8.78, "volume_Å3_per_atom": 13.25, "magnetic_order": "none", "dimensions_of_bonding": 3, "is_polar": false, "nearest_neighbours_Å": {"Rh–B": 2.21, "Sc–B": 2.61, "Rh–As": 2.62}, "neighbours": {"Sc": "3 B (1 at 2.61 and 2 at 2.75 Å), 10 Rh (2 at 2.75, 4 at 2.83 and 4 at 2.93 Å) and 2 Sc at 3.18 Å", "Rh1": "4 B at 2.25 Å, 4 Rh at 2.67 Å and 4 Sc at 2.75 Å", "Rh2": "2 B at 2.21 Å (92° apart), 2 As at 2.62 Å, 4 Rh (1 at 2.67, 1 at 2.73 and 2 at 2.94 Å) and 4 Sc (2 at 2.83 and 2 at 2.93 Å)", "B": "6 Rh (4 at 2.21 and 2 at 2.25 Å) and 3 Sc (1 at 2.61 and 2 at 2.75 Å)", "As": "8 Rh at 2.62 Å [AsRh₈ cube]"}, "lowest_mixture_of_other_formulas": [{"formula": "ScRh3B", "space_group": "Pm-3m", "share_of_atoms": 0.5, "formation_energy_eV_per_atom": -0.801, "structure_is_from": "the Materials Project"}, {"formula": "ScRhAs", "space_group": "P-62m", "share_of_atoms": 0.3, "formation_energy_eV_per_atom": -1.21, "structure_is_from": "OQMD"}, {"formula": "RhB", "space_group": "P6_3/mmc", "share_of_atoms": 0.2, "formation_energy_eV_per_atom": -0.435, "structure_is_from": "the Materials Project"}], "energy_above_that_mixture_meV_per_atom": -32}, "notes_on_the_results": {"notes": ["The formation energy is relative to hcp Sc (ferromagnetic in r²SCAN, unlike the real metal; the moments lower that metal by about 40 meV per Sc atom), fcc Rh, α-rhombohedral B and black As (not its usual form).", "The relaxed crystal is itself among the listed phases, one from Alexandria.", "No lower state came from starting with parallel spins.", "Its electrons could fill whole bands, but these overlap the next by at least 1.28 eV."]}, "run_times": {"relaxation_and_ground_state": ["The learned potential PET-MAD, first guess at the structure, which DFT may not use (20 atoms): 14 s on 4 vCPUs (Intel Xeon).", "r²SCAN single point, 4 runs (20 atoms): from 15 s (112 k-points, light settings) to 21 s (112 k-points, spin-polarised, light settings) on 4 vCPUs (AMD EPYC), summing to 73 s.", "r²SCAN single point (20 atoms, 324 k-points): 14 s on 16 vCPUs (AMD EPYC).", "r²SCAN relaxation (20 atoms, 144 k-points, 5 steps): 13 s on 16 vCPUs (AMD EPYC).", "r²SCAN single point with band energies (20 atoms, 162 k-points, bands at 114 k-points): 18 s on 16 vCPUs (AMD EPYC).", "Together these used 18 vCPU-minutes."]}}